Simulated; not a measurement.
{"formula": "SrCd(OH)2Cl2", "space_group": "P3m1", "property": "spin–orbit splittings at the band edges", "method": {"name": "r²SCAN with spin–orbit coupling", "program": "dft", "known_error": "In our tests on 11 semiconductors with no atom heavier than tellurium, r²SCAN's split-off energies were typically 5% under the measured ones (in Carrier and Wei, arXiv:cond-mat/0403409), while its gaps are usually too narrow, and its spin splittings have had only one test against measurement (Sakano et al., arXiv:1205.3005)."}, "notes": ["The bands, and so the gap, were made self-consistent with spin–orbit coupling, with no atom moved.", "The remaining notes are on the crystal's structure and ground state.", "The gap in r²SCAN+rVV10 is typically 20 to 30% too narrow, by our tests."], "values": {"r²SCAN_gap_without_the_coupling_eV": 3.83, "r²SCAN_gap_with_the_coupling_eV": 3.83, "valence_top_at": "L", "conduction_bottom_at": "Γ", "valence_spin_splitting_meV": 0, "valence_spin_splitting_coefficient_α_eV_Å": 0.06, "conduction_spin_splitting_meV": 0, "conduction_spin_splitting_coefficient_α_eV_Å": "under 0.05"}, "structure": {"cell": {"a": 3.91, "c": 9.817}, "sites": [["Sr", "1a", 0, 0, 0], ["Cd", "1b", "1/3", "2/3", 0.4963], ["O", "1c", "2/3", "1/3", 0.0818], ["O", "1c", "2/3", "1/3", 0.5569], ["H", "1c", "2/3", "1/3", 0.1803], ["H", "1c", "2/3", "1/3", 0.6556], ["Cl", "1a", 0, 0, 0.3276], ["Cl", "1b", "1/3", "2/3", 0.8037]], "relaxed_in": "r²SCAN+rVV10", "starting_structure": "a calculated one from the Open Quantum Materials Database"}, "ground_state": {"method": "r²SCAN+rVV10", "program": "dft", "energy_above_hull_meV_per_atom": 34, "magnetic_order": "none"}, "notes_on_the_results": {"notes": ["Without the coupling, neither edge is a threefold level that lies clear of the other bands, so no split-off energy is given.", "Spins at the valence edge: the band's two branches lie within 1 meV of each other. Near L they part by 2αk, with a linear coefficient α of 0.06 eV Å along [0 1 0] and next to nothing across it. The spins keep mostly to one axis, roughly along [2 1 0]. Their component along it makes up 98% of their squared length, with each direction of k weighted by its splitting squared. The points that are equivalent to it, or nearly, have other axes, and over them all the share is 43%. Rashba's pattern makes up 35% of the spins' squared length, with the same weights.", "Spins at the conduction edge: the band's two branches lie within 1 meV of each other. Near Γ they have no splitting that is linear in k, or one with a coefficient under 0.05 eV Å. The fit gives about 0.029, which is too small to be resolved here."]}, "run_times": {"this_property": ["r²SCAN single point, 2 runs (8 atoms): 8 s (72 k-points) and 13 s (400 k-points) on 4 vCPUs (Intel Xeon).", "r²SCAN single point with band energies, 2 runs (8 atoms, 72 k-points): 12 s (bands at 45 k-points) and 17 s (bands at 77 k-points) on 4 vCPUs (Intel Xeon).", "r²SCAN+SOC single point with band energies (8 atoms, 72 k-points, with a search for the band edges over many further k-points): 27 s on 16 vCPUs (Intel Xeon).", "Together these used 11 vCPU-minutes."]}}